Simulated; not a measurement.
{"material": "amorphous Nb₂O₅ on monolayer MoSe₂", "family": "amorphous insulators on monolayer channels", "design": {"channel": "MoSe2", "host": "Nb", "guest": null, "share": 0.2, "nitrogen": 0}, "what": "one periodic stack of amorphous Nb₂O₅ and monolayer MoSe₂, with two interfaces", "formula": "Mo12Nb34H8O89Se24", "method": "A stack is periodic, with one perfect trigonal prismatic sheet of 12 formula units between the two faces of a film of the insulator. The film was melted and quenched alone by the learned potential PET-MAD, with every mass set to 25 u, and four hydrogens on each face, which extra anions balance (two H₂O in an oxide). Restraints kept it within 21 Å, the anions apart, and each hydrogen on an anion near its face. That potential, with D3's dispersion, laid the sheet on the film and set the stack's height. Then r²SCAN+rVV10 relaxed its atoms for up to about eight steps at Γ, and r²SCAN at one other k-point lined up the sheet and the film's middle by the potentials at their atoms. The insulator's edges are medians over 6 cells of the glass alone, which PET-MAD quenched and r²SCAN relaxed. They are from PBE0 with 1/ε∞ of exact exchange, in one snapshot of PET-MAD's zero-point and 300 K vibrations. The sheet is cut from the 2H crystal, as r²SCAN+rVV10 relaxes that. Its edges are the free sheet's in HSE06, each moved as spin–orbit coupling moves r²SCAN's. The code is our DFT code, but for the crystal, the spin–orbit shifts and the glass's ε∞, which are VASP's.", "check_against_measurements": {"summary": "This method failed its check, against 20 barriers for holes by photoemission on MoS₂ and WS₂ of one or more layers. A change of insulator was 1.31 eV off (root mean square), where 0.5 was allowed and predicting no change gives 1.28. The values were 1.0 eV off, and the worst, one each of TiO₂ and ZnO, 2.5 eV. Three changes of channel on silica were 0.95 eV off, against 0.57. Six conduction edges by internal photoemission were from 0.4 eV too low to 1.4 eV too high. These figures are from before hydrogen was tethered to the anions in the melt. The channel's gap, which the barrier for electrons subtracts, is unchecked, as are the density, the permittivity and the bonds.", "properties": {}}, "caveats": ["The barriers rest on the dipoles of the film's faces, which the potential and the assumed amount of hydrogen set, and the standard errors leave that out. The potential feels no long-range field, and nothing keeps a film unpolarised. So a stack's barriers are for the film's middle, between faces whose own can differ by 2 eV. An insulator that is grown on a sheet may meet it quite differently, and its screening of the sheet's gap isn't included.", "A stack has a gap if r²SCAN gives it over 0.3 eV at its one k-point. The others are averaged in, and the mean is unsound if they are the majority.", "By our own rule, a cell is partly crystallised if its cations' strongest Bragg peak is over half a perfect crystal's. Glassy ones have 0.15 to 0.4 of it, and some lie between.", "The hybrid's gaps of these glasses can miss those of real films by about 2 eV either way. Silica's is 9.9 eV against a measured 8.9 (Afanas'ev and Stesmans, 2000).", "The quick quench leaves defects in some films, such as molecules of water, or silicon with under four anions."], "this_stack": {"electron_barrier_ev": -0.453, "hole_barrier_ev": 3.923, "r2scan_gap_at_one_k_point_ev": 0.704}, "mean_of_all_stacks": {"electron_barrier_ev": -0.175, "hole_barrier_ev": 3.644, "percent_with_a_gap": 100.0}, "partly_crystallised": false, "strongest_bragg_peak_of_the_cations": 0.263, "closest_pair_across_without_hydrogen": {"atoms": "Se–O", "angstrom": 2.93}, "hydrogens_on_no_anion": 0, "oxygens_with_two_or_more_hydrogens": 1, "quench_ps": 14.1, "structure_from_learned_potential": {"lattice_angstrom": [[11.46, 0.0, 0.0], [-5.73, 9.924, 0.0], [0.0, 0.0, 23.907]], "sites_fractional": [["Mo", 0.1744, 0.6674, 0.0782], ["Se", 0.8438, 0.3352, 0.0094], ["Se", 0.84, 0.3343, 0.1474], ["Mo", 0.341, 0.0005, 0.0772], ["Se", 0.0089, 0.6682, 0.0087], ["Se", 0.0084, 0.6686, 0.1484], ["Mo", 0.1745, 0.1673, 0.0777], ["Se", 0.8424, 0.8344, 0.008], ["Se", 0.8407, 0.8339, 0.1467], ["Mo", 0.3407, 0.4998, 0.0777], ["Se", 0.0083, 0.1684, 0.0086], ["Se", 0.0081, 0.1658, 0.1474], ["Mo", 0.508, 0.8343, 0.0764], ["Se", 0.1719, 0.4987, 0.0098], ["Se", 0.1756, 0.5011, 0.1477], ["Mo", 0.5076, 0.3345, 0.077], ["Se", 0.174, 0.0007, 0.0084], ["Se", 0.1752, 0.0012, 0.1469], ["Mo", 0.6752, 0.668, 0.0772], ["Se", 0.3404, 0.3337, 0.0079], ["Se", 0.3418, 0.3344, 0.1469], ["Mo", 0.8424, 0.0009, 0.0773], ["Se", 0.5072, 0.6659, 0.0082], ["Se", 0.508, 0.6684, 0.1455], ["Mo", 0.675, 0.1686, 0.0773], ["Se", 0.3401, 0.8329, 0.008], ["Se", 0.3426, 0.8346, 0.1463], ["Mo", 0.8422, 0.5018, 0.0781], ["Se", 0.508, 0.1674, 0.0078], ["Se", 0.5075, 0.1685, 0.1461], ["Mo", 0.0081, 0.8343, 0.0779], ["Se", 0.676, 0.5014, 0.008], ["Se", 0.6734, 0.5011, 0.1466], ["Mo", 0.0077, 0.333, 0.0791], ["Se", 0.6759, 0.0022, 0.008], ["Se", 0.6749, 0.0015, 0.1452], ["O", 0.708, 0.0882, 0.5844], ["Nb", 0.3764, 0.3041, 0.5061], ["O", 0.9622, 0.7532, 0.6023], ["Nb", 0.5963, 0.6338, 0.5091], ["O", 0.7404, 0.6395, 0.7869], ["O", 0.1925, 0.7257, 0.5598], ["O", 0.281, 0.6201, 0.4622], ["O", 0.2231, 0.5367, 0.5816], ["O", 0.4448, 0.1433, 0.6521], ["Nb", 0.3525, 0.4649, 0.6007], ["O", 0.4723, 0.1063, 0.8636], ["Nb", 0.2891, 0.7034, 0.6278], ["O", 0.233, 0.3854, 0.6714], ["Nb", 0.5617, 0.3232, 0.6502], ["O", 0.7228, 0.3267, 0.8943], ["Nb", 0.9051, 0.8243, 0.5349], ["O", 0.4305, 0.3412, 0.5927], ["O", 0.0713, 0.9624, 0.6982], ["O", 0.2295, 0.9877, 0.6111], ["O", 0.6144, 0.8831, 0.7942], ["O", 0.2178, 0.2614, 0.4601], ["O", 0.7344, 0.8285, 0.5217], ["O", 0.0981, 0.2305, 0.7733], ["Nb", 0.5692, 0.917, 0.5426], ["Nb", 0.1202, 0.567, 0.5096], ["O", 0.5255, 0.828, 0.9047], ["O", 0.7763, 0.6451, 0.5198], ["O", 0.2725, 0.5935, 0.7812], ["O", 0.4363, 0.0519, 0.7481], ["O", 0.5491, 0.4364, 0.4893], ["O", 0.9255, 0.8239, 0.4417], ["Nb", 0.8248, 0.2615, 0.7194], ["O", 0.9233, 0.9305, 0.7895], ["O", 0.8045, 0.4179, 0.7862], ["O", 0.7376, 0.6425, 0.6613], ["O", 0.4113, 0.634, 0.6472], ["O", 0.5579, 0.5929, 0.5923], ["O", 0.4707, 0.009, 0.2606], ["Nb", 0.8078, 0.2978, 0.5698], ["Nb", 0.4213, 0.0731, 0.4359], ["O", 0.4991, 0.5452, 0.2559], ["O", 0.7825, 0.8648, 0.6994], ["O", 0.5659, 0.6694, 0.7362], ["O", 0.537, 0.6483, 0.436], ["Nb", 0.8831, 0.5959, 0.7963], ["Nb", 0.6162, 0.7095, 0.6604], ["O", 0.9038, 0.1413, 0.6963], ["Nb", 0.2961, 0.9739, 0.8382], ["O", 0.4153, 0.7461, 0.3556], ["Nb", 0.8186, 0.0338, 0.6345], ["O", 0.5507, 0.3692, 0.8157], ["O", 0.2091, 0.8607, 0.8914], ["O", 0.4888, 0.7386, 0.5305], ["O", 0.6581, 0.9807, 0.4706], ["O", 0.3273, 0.2108, 0.3026], ["O", 0.366, 0.8372, 0.8119], ["O", 0.4144, 0.8133, 0.7095], ["O", 0.3615, 0.4339, 0.3703], ["O", 0.1979, 0.0734, 0.8349], ["O", 0.275, 0.1537, 0.7284], ["O", 0.1471, 0.0199, 0.3943], ["O", 0.2829, 0.5955, 0.8954], ["O", 0.5346, 0.6328, 0.8351], ["O", 0.0464, 0.6355, 0.4605], ["O", 0.9553, 0.6894, 0.7251], ["O", 0.9614, 0.464, 0.5534], ["O", 0.2694, 0.8891, 0.4528], ["Nb", 0.2782, 0.0128, 0.6904], ["O", 0.6683, 0.0581, 0.6895], ["O", 0.6076, 0.1822, 0.4294], ["O", 0.8724, 0.3236, 0.6471], ["Nb", 0.0465, 0.3292, 0.3967], ["O", 0.6804, 0.3103, 0.6993], ["O", 0.3826, 0.4865, 0.5211], ["Nb", 0.3672, 0.597, 0.4009], ["Nb", 0.9721, 0.0017, 0.4079], ["O", 0.4638, 0.9962, 0.5104], ["Nb", 0.2792, 0.2389, 0.367], ["Nb", 0.6312, 0.2589, 0.8339], ["O", 0.3332, 0.414, 0.7802], ["O", 0.1715, 0.5827, 0.6919], ["O", 0.0967, 0.8713, 0.5179], ["O", 0.5672, 0.8421, 0.2652], ["Nb", 0.4315, 0.7207, 0.8509], ["Nb", 0.5109, 0.9241, 0.3214], ["O", 0.6969, 0.1587, 0.7875], ["O", 0.0812, 0.6492, 0.8117], ["O", 0.0801, 0.7577, 0.3538], ["O", 0.8795, 0.2961, 0.3776], ["Nb", 0.0875, 0.8083, 0.4216], ["O", 0.9957, 0.3744, 0.7508], ["Nb", 0.7451, 0.1389, 0.4282], ["O", 0.4108, 0.8827, 0.5987], ["O", 0.6379, 0.8656, 0.6193], ["Nb", 0.5458, 0.974, 0.7454], ["O", 0.0908, 0.2081, 0.3583], ["O", 0.6752, 0.342, 0.5856], ["Nb", 0.2262, 0.729, 0.7484], ["O", 0.0018, 0.0275, 0.5064], ["Nb", 0.1829, 0.4218, 0.739], ["O", 0.8004, 0.2501, 0.4946], ["O", 0.0715, 0.3772, 0.4786], ["O", 0.9447, 0.1831, 0.5792], ["O", 0.5169, 0.4287, 0.701], ["O", 0.3422, 0.1183, 0.5142], ["O", 0.2145, 0.8063, 0.6747], ["O", 0.6697, 0.0373, 0.3565], ["O", 0.866, 0.9377, 0.3521], ["Nb", 0.9191, 0.792, 0.6696], ["Nb", 0.7341, 0.8094, 0.795], ["Nb", 0.5135, 0.4896, 0.7764], ["O", 0.4058, 0.2284, 0.4202], ["O", 0.8806, 0.6153, 0.8756], ["O", 0.9277, 0.1396, 0.4405], ["Nb", 0.1038, 0.076, 0.7708], ["O", 0.8999, 0.9292, 0.6073], ["Nb", 0.0576, 0.2067, 0.5182], ["O", 0.7639, 0.8465, 0.8717], ["O", 0.1722, 0.4929, 0.3705], ["O", 0.4136, 0.9969, 0.3663], ["O", 0.2086, 0.2778, 0.5645], ["Nb", 0.2734, 0.9318, 0.5458], ["O", 0.199, 0.8899, 0.7658], ["H", 0.5208, 0.6344, 0.2678], ["H", 0.4293, 0.0614, 0.2714], ["H", 0.614, 0.8868, 0.2313], ["H", 0.4577, 0.4867, 0.2876], ["H", 0.1128, 0.6913, 0.8486], ["H", 0.2093, 0.5212, 0.8764], ["H", 0.8311, 0.5323, 0.897], ["H", 0.6886, 0.8371, 0.8945]]}, "structure_after_r2scan": {"lattice_angstrom": [[11.46, 0.0, 0.0], [-5.73, 9.924, 0.0], [0.0, 0.0, 23.907]], "sites_fractional": [["Mo", 0.2225, 0.6624, 0.0785], ["Se", 0.892, 0.3305, 0.0086], ["Se", 0.8898, 0.3305, 0.1479], ["Mo", 0.3906, 0.9974, 0.0787], ["Se", 0.0578, 0.6634, 0.0081], ["Se", 0.0567, 0.6637, 0.1477], ["Mo", 0.2244, 0.1643, 0.0785], ["Se", 0.8923, 0.8311, 0.0077], ["Se", 0.8909, 0.8302, 0.1473], ["Mo", 0.3917, 0.4968, 0.0784], ["Se", 0.0581, 0.1643, 0.0086], ["Se", 0.0571, 0.1622, 0.1482], ["Mo", 0.5561, 0.8295, 0.0773], ["Se", 0.2226, 0.4944, 0.0103], ["Se", 0.2242, 0.4964, 0.1482], ["Mo", 0.558, 0.3309, 0.0774], ["Se", 0.2246, 0.9984, 0.009], ["Se", 0.2235, 0.9968, 0.148], ["Mo", 0.7249, 0.6649, 0.0773], ["Se", 0.3905, 0.33, 0.0084], ["Se", 0.3924, 0.3305, 0.1478], ["Mo", 0.8921, 0.9968, 0.0775], ["Se", 0.5569, 0.6635, 0.008], ["Se", 0.5587, 0.6646, 0.1472], ["Mo", 0.724, 0.1648, 0.0776], ["Se", 0.3874, 0.8299, 0.0095], ["Se", 0.3898, 0.8288, 0.1472], ["Mo", 0.8915, 0.4971, 0.0778], ["Se", 0.5563, 0.1627, 0.0084], ["Se", 0.5582, 0.1654, 0.1474], ["Mo", 0.0575, 0.8302, 0.0778], ["Se", 0.7254, 0.4981, 0.0079], ["Se", 0.7244, 0.4981, 0.1469], ["Mo", 0.0564, 0.3288, 0.0791], ["Se", 0.7244, 0.9972, 0.0082], ["Se", 0.7252, 0.9974, 0.1457], ["O", 0.6962, 0.0837, 0.5828], ["Nb", 0.3633, 0.3033, 0.506], ["O", 0.9504, 0.7536, 0.6018], ["Nb", 0.5737, 0.6323, 0.5068], ["O", 0.7259, 0.6385, 0.7845], ["O", 0.1828, 0.7285, 0.5581], ["O", 0.2694, 0.6225, 0.4547], ["O", 0.215, 0.5404, 0.5796], ["O", 0.4326, 0.1516, 0.652], ["Nb", 0.3351, 0.4625, 0.6], ["O", 0.4579, 0.1075, 0.8621], ["Nb", 0.2803, 0.7078, 0.6268], ["O", 0.2172, 0.3858, 0.6698], ["Nb", 0.5527, 0.3296, 0.6483], ["O", 0.7116, 0.3244, 0.8945], ["Nb", 0.8898, 0.8244, 0.5348], ["O", 0.4161, 0.3406, 0.5903], ["O", 0.0545, 0.961, 0.6979], ["O", 0.217, 0.9901, 0.6109], ["O", 0.6014, 0.8836, 0.793], ["O", 0.1917, 0.2363, 0.4635], ["O", 0.7078, 0.8259, 0.5211], ["O", 0.0854, 0.2353, 0.7734], ["Nb", 0.5622, 0.9132, 0.5394], ["Nb", 0.1138, 0.569, 0.508], ["O", 0.5137, 0.829, 0.9029], ["O", 0.7575, 0.6474, 0.5204], ["O", 0.2583, 0.5949, 0.7784], ["O", 0.4204, 0.0527, 0.746], ["O", 0.5341, 0.4375, 0.4863], ["O", 0.9085, 0.8209, 0.4427], ["Nb", 0.8075, 0.2613, 0.7193], ["O", 0.9037, 0.9319, 0.7875], ["O", 0.7919, 0.4173, 0.7874], ["O", 0.724, 0.6394, 0.6577], ["O", 0.3967, 0.6317, 0.6475], ["O", 0.5388, 0.5895, 0.5902], ["O", 0.4127, 0.9851, 0.2614], ["Nb", 0.799, 0.2947, 0.5673], ["Nb", 0.4171, 0.0759, 0.4377], ["O", 0.481, 0.5696, 0.2867], ["O", 0.7699, 0.8612, 0.6955], ["O", 0.5535, 0.6734, 0.7357], ["O", 0.5179, 0.6469, 0.4326], ["Nb", 0.8695, 0.5963, 0.7965], ["Nb", 0.6011, 0.7048, 0.6594], ["O", 0.8875, 0.1344, 0.6976], ["Nb", 0.2814, 0.975, 0.8375], ["O", 0.3994, 0.7525, 0.3498], ["Nb", 0.8037, 0.0306, 0.6353], ["O", 0.5391, 0.3733, 0.8149], ["O", 0.1967, 0.858, 0.8888], ["O", 0.464, 0.7337, 0.5289], ["O", 0.6472, 0.981, 0.4664], ["O", 0.3125, 0.2026, 0.3055], ["O", 0.3554, 0.8416, 0.8095], ["O", 0.4011, 0.8144, 0.7076], ["O", 0.3203, 0.4136, 0.3803], ["O", 0.1774, 0.0693, 0.8321], ["O", 0.257, 0.1562, 0.726], ["O", 0.1236, 0.0133, 0.3933], ["O", 0.2604, 0.6071, 0.8934], ["O", 0.5176, 0.6307, 0.8338], ["O", 0.0353, 0.6383, 0.4625], ["O", 0.9426, 0.6875, 0.7248], ["O", 0.9573, 0.4601, 0.5523], ["O", 0.2542, 0.8981, 0.4551], ["Nb", 0.2645, 0.0173, 0.6898], ["O", 0.653, 0.0566, 0.6883], ["O", 0.603, 0.1899, 0.4311], ["O", 0.8553, 0.3179, 0.6473], ["Nb", 0.0415, 0.3351, 0.3926], ["O", 0.6689, 0.3175, 0.699], ["O", 0.3638, 0.4823, 0.5186], ["Nb", 0.3521, 0.5977, 0.3935], ["Nb", 0.9518, 0.0045, 0.413], ["O", 0.453, 0.989, 0.5086], ["Nb", 0.2543, 0.2222, 0.3689], ["Nb", 0.6181, 0.2619, 0.835], ["O", 0.3194, 0.4155, 0.7769], ["O", 0.1579, 0.5856, 0.6891], ["O", 0.0826, 0.8779, 0.5194], ["O", 0.587, 0.8831, 0.2644], ["Nb", 0.4159, 0.722, 0.8509], ["Nb", 0.4915, 0.9264, 0.3158], ["O", 0.6773, 0.157, 0.786], ["O", 0.0679, 0.6464, 0.809], ["O", 0.0662, 0.7559, 0.3563], ["O", 0.8737, 0.3012, 0.3762], ["Nb", 0.0719, 0.8104, 0.4229], ["O", 0.9803, 0.3749, 0.7485], ["Nb", 0.7337, 0.1368, 0.4224], ["O", 0.4006, 0.8858, 0.5986], ["O", 0.6214, 0.8605, 0.6187], ["Nb", 0.5315, 0.9755, 0.7454], ["O", 0.0661, 0.1952, 0.3586], ["O", 0.6652, 0.3386, 0.5849], ["Nb", 0.2145, 0.7333, 0.7464], ["O", 0.9679, 0.0221, 0.504], ["Nb", 0.1681, 0.4243, 0.7375], ["O", 0.7887, 0.2476, 0.4938], ["O", 0.0695, 0.3821, 0.4754], ["O", 0.9315, 0.1849, 0.5804], ["O", 0.5042, 0.4373, 0.6975], ["O", 0.3446, 0.124, 0.518], ["O", 0.2019, 0.809, 0.6729], ["O", 0.65, 0.052, 0.3531], ["O", 0.8192, 0.9366, 0.3674], ["Nb", 0.9056, 0.7893, 0.6694], ["Nb", 0.7179, 0.8072, 0.7962], ["Nb", 0.4997, 0.4912, 0.7754], ["O", 0.3871, 0.2232, 0.4225], ["O", 0.8747, 0.6336, 0.8731], ["O", 0.9172, 0.1514, 0.4418], ["Nb", 0.0848, 0.0776, 0.7696], ["O", 0.8856, 0.9289, 0.6047], ["Nb", 0.0409, 0.2097, 0.5174], ["O", 0.7493, 0.8373, 0.8725], ["O", 0.1556, 0.4982, 0.3627], ["O", 0.4054, 0.0014, 0.3691], ["O", 0.1914, 0.2791, 0.565], ["Nb", 0.2631, 0.934, 0.5457], ["O", 0.1844, 0.889, 0.7643], ["H", 0.5607, 0.6541, 0.2778], ["H", 0.3701, 0.0365, 0.2726], ["H", 0.6603, 0.9199, 0.2373], ["H", 0.513, 0.5186, 0.307], ["H", 0.0996, 0.6773, 0.8472], ["H", 0.1861, 0.5209, 0.8828], ["H", 0.8391, 0.5777, 0.9063], ["H", 0.6802, 0.824, 0.8997]]}, "definitions": "The barrier for holes is the channel's valence edge less the insulator's, and that for electrons is the insulator's conduction edge less the channel's. By our own rule, the glass's valence edge passes over one filled level for every 20 anions, which in oxides usually puts it 0.2 to 0.7 eV under the highest, and with nitrogen can put it further. Its conduction edge passes over up to as many empty levels that are spread over fewer than ten atoms.", "run_times": ["r²SCAN and HSE06 on the channel in our DFT code, 2 runs (3 to 12 atoms): 10 to 58 s each on 16 vCPUs (AMD EPYC).", "melt, quench and vibrations of the glass with PET-MAD, 6 runs (98 atoms): 1,696 to 1,790 s each on 4 vCPUs (Intel Xeon).", "r²SCAN relaxation of the glass in our DFT code, 6 runs (98 atoms): 217 to 749 s each on 16 vCPUs (AMD EPYC, Intel Xeon).", "levels of the glass in our DFT code, once with HSE06 and twice with dielectric-dependent PBE0, 6 runs (98 atoms): 242 to 459 s each on 16 vCPUs (AMD EPYC).", "melt and quench of the film with PET-MAD, 16 runs (131 atoms): 1,383 to 2,954 s each on 4 vCPUs (AMD EPYC, Intel Xeon).", "relaxation of the sheet on the film with PET-MAD and D3, 16 runs (167 atoms): 237 to 698 s each on 4 vCPUs (AMD EPYC, Intel Xeon).", "r²SCAN+rVV10 relaxation of the stack in our DFT code, 16 runs (167 atoms): 83 to 204 s each on 16 vCPUs (AMD EPYC, Intel Xeon)."]}